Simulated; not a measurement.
{"formula": "Ca2Pt3Sn", "space_group": "R-3m", "property": "electric field gradients and quadrupole couplings", "method": {"name": "r²SCAN", "program": "dft", "known_error": "These runs use's own PAW data, which differ from the ground state's."}, "notes": ["The gradients are for atoms at rest. Vzz is the tensor's principal value of largest size. A coupling is the size of eQVzz/h, for the isotope's tabulated quadrupole moment Q (Stone, IAEA, INDC(NDS)-0833, 2021).", "Spin–orbit coupling is left out, which can move the gradients at and beside Pt and Sn. In our tests it moved some heavy elements' by next to nothing, and Bi's in Bi₂Se₃ by over half.", "We haven't compared a gradient at Pt with measurement, so the known error doesn't cover it."], "caution": "Some of these results are doubtful; see the notes after them.", "values": {"sites": {"Ca": {"Vzz_1e21_V_per_m2": -0.15, "asymmetry": 0.0, "isotope": "43Ca", "quadrupole_coupling_size_MHz": 0.149, "highest_NQR_line_MHz": 0.032}, "Pt": {"Vzz_1e21_V_per_m2": -18.0, "asymmetry": 0.5, "Vzz_axis": "at right angles to c"}, "Sn": {"Vzz_1e21_V_per_m2": -1.91, "asymmetry": 0.0}}}, "structure": {"cell": {"a": 5.66, "c": 12.925}, "sites": [["Ca", "6c", 0, 0, 0.3759], ["Pt", "9d", 0.5, 0, 0.5], ["Sn", "3a", 0, 0, 0]], "relaxed_in": "r²SCAN", "starting_structure": "a calculated one from the Alexandria database"}, "ground_state": {"method": "r²SCAN", "program": "dft", "energy_above_hull_meV_per_atom": 39, "magnetic_order": "none"}, "notes_on_the_results": {"notes": ["By Löwdin's projections in the DFT code, Pt's d orbitals hold 9.09 electrons, and dxy + dx²−y² − (dxz + dyz)/2 − dz² is +0.09, with z along the axis of Vzz. These counts move charge from anions to cations, so they compare only between sites with like neighbours, and to about 0.03 electron. A positive imbalance makes Vzz more positive, but uneven p orbitals, which aren't counted, often outweigh it.", "The gradient at Pt is what is left of large parts that cancel.", "At Ca and Sn, a coarser mesh of k-points may change the gradient by up to a quarter, or by 0.04 × 10²¹ V/m² where it is small."]}, "run_times": {"this_property": ["r²SCAN single point with electric field gradients (6 atoms, 15×15×15 k-mesh): 1.9 min on 4 vCPUs (Intel Xeon).", "r²SCAN single point with electric field gradients on a coarser k-mesh as a check (6 atoms, 12×12×12 k-mesh): 15 s on 4 vCPUs (AMD EPYC).", "r²SCAN single point (6 atoms, 9×9×9 k-mesh): 16 s on 4 vCPUs (AMD EPYC).", "Together these used 9.6 vCPU-minutes."]}}